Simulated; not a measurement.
{"formula": "Co2FeAl", "space_group": "Fm-3m", "property": "a calculation that gave no result", "of": {"calculation": "a search for hops in a learned potential", "settings": {"ion": "Co", "by": "vacancy"}}, "method": {"name": "a search for hops in a learned potential, for the crystal as relaxed in r²SCAN", "program": "UPET 0.3.1, and the DFT code"}, "notes": ["The remaining notes are on the crystal's structure and ground state.", "r²SCAN can give a metal moments that are too large, or that the real one lacks, and can choose the wrong order."], "structure": {"cell": {"a": 5.659}, "sites": [["Co", "8c", 0.25, 0.25, 0.25], ["Fe", "4a", 0, 0, 0], ["Al", "4b", 0.5, 0.5, 0.5]], "relaxed_in": "r²SCAN", "starting_structure": "a calculated one from the Materials Project"}, "ground_state": {"method": "r²SCAN", "program": "dft", "energy_above_hull_meV_per_atom": 0, "magnetic_order": "ferromagnetic"}, "notes_on_the_results": {"notes": ["No barrier is given for Co by vacancies, since the lowest path that was found between Co's own sites needs a hop of 2.83 Å, while Al's lie 2.45 Å from them, so that a cycle of jumps through those, which isn't tried, may be lower. So DFT had no sound path to calculate. The search ran in the learned potential PET-OMat, in a supercell of 64 atoms that repeats every 9.8 Å, with the crystal's lattice held. The vacancy and its saddles were then relaxed again in a cell of 256 atoms (16.0 Å), whose energies are given. Energies are counted from the vacancy's lowest form. The lowest hop is one of 2.83 Å along ⟨100⟩, with its saddle at 3.39 eV. Of 2 candidate hops, 1 was followed to a saddle. As the potential relaxes them, without DFT, the hops that it followed to a saddle cross the crystal in all three directions at 3.39 eV, which fails a check and may be far off. That figure doesn't count as a value. Every barrier, place, length and energy here, but the perfect crystal's, comes from structures that the learned potential relaxed and DFT didn't. Within one search, any second potential only recalculates the energies, with no atom moved, and its figures aren't given here."]}, "run_times": {"this_calculation": ["The learned potential PET-OMat, relaxations and nudged elastic bands for a vacancy's hops (63 atoms, at least 1 path, minima and saddles relaxed again with 255 atoms): 54 s on 16 vCPUs (AMD EPYC)."]}}